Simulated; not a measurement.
{"film": "amorphous In–Ga–Zn oxide (In:Ga:Zn = 4:1:1)", "defect": "an oxygen vacancy", "method": "Plane-wave PAW DFT in VASP 6.6.1, with the potentials In_d, Ga_d_GW, Zn, O and H, at 450 eV, in a periodic amorphous cell of about 72 metal atoms, made self-consistent at the one k-point (¼, ¼, ¼). Each run begins with a rough one in PBEsol, which in a charged cell gives a BRMIX warning, as it starts from neutral atoms. Every run is a single point at a structure that r²SCAN relaxed in our DFT code, in a cell that a learned potential had quenched. A defect's structure is a minimum from a search about one site. It needn't be the lowest there, nor its charge the stable one. The cell has one defect for about 100 O, and a uniform background cancels any charge. Its O are matched to the perfect film's by the least movement, which also names any vacant site, and a distance from the defect is from the nearest of that site and its H. r²SCAN and LAK are meta-GGAs, and HSE06 is a screened hybrid. A quadrupole coupling, as NMR sees it, is C_Q = eQV_zz/h, where V_zz is the largest principal value in size of the electric field gradient at the nucleus, with the atoms at rest and no spin. η is that tensor's asymmetry, from 0 to 1, and near 1 the sign of C_Q means little. Q is 2.85783 for ²H, −25.58 for ¹⁷O, 772 for ¹¹⁵In, 107 for ⁷¹Ga and 122 for ⁶⁷Zn, in mb (Pyykkö, Mol. Phys. 116, 1328, 2018), the last good to 8%. The cores are frozen, so their polarisation is left out. The atoms described are any H, any hydroxyl's O, the nearest metal to any H on metal and, where electrons are trapped, the nearby metal or pair of metals whose spheres gain most s electrons in r²SCAN. Beside an H, those must also match the metals that hold the electrons in our DFT code. If that leaves no O or no metal, the most changed one is added, which is that within 4 Å whose 1s level the defect moves most, up or down. In, Ga and Zn count as bonded to O within 2.65, 2.35 and 2.5 Å, and to H within 2.45, 2.2 and 2.25, and H to O within 1.3. Sites with no such form, which can be most of them, give no value. Two sites that lead to one form count once, and a quantity is over those that have it in all its methods.", "film's_making": "The film is modelled by 7 cubic, periodic and stoichiometric cells of 174 atoms, with no surface and no hydrogen of their own. A learned potential cooled each from a melt, at 10 K/ps from 1,900 to 700 K, at no pressure. 1 more of this film's cells was dropped for beginning to crystallise. r²SCAN relaxed the cells to zero pressure, though a cube keeps a shear stress of about 1 GPa, and aged them: it put a vacancy (neutral, and +2) or a proton at each O, or a hydride beside each metal atom, relaxed, undid that and relaxed again, and kept any form that was over 0.04 eV lower with no O–O or metal–metal bond. A wider search can still find lower ones. A sputtered or ALD film isn't made so, and its structure may differ.", "known_errors": "Against PySCF's r²SCAN with all electrons in 11 small molecules, the gradients at In, Ga and Zn were on average 10 to 12% too small with the usual potentials, and 2 to 4% with semicore ones, which free the next s and p shells. With either they were about 4% too small at O, and 3% too large at H. In four cells of amorphous InGaZnO₄, semicore potentials raised In's by 10%, Ga's by 9% and Zn's by 4%. No value here is corrected for that. In five defects' cells with the usual potentials, a cutoff of 600 eV or four k-points moved an element's in r²SCAN by under 1% on average. No larger cell was tried, and no second code has repeated a film.", "lab_check": "Against seven measured couplings of Zn, Ga and O in crystalline oxides and hydroxides, r²SCAN's median miss was 20%, which misses our bar of 15%, LAK's 20% and HSE06's 18%. r²SCAN's were 20 to 26% too small at three Ga, 43% at the one Zn, and up to 17% too large at three O. With semicore potentials, which we tried afterwards, its median miss was 18%. We found none at In or H, or in a film.", "summary_of": "Quadrupole couplings", "density_g/cm³": 6.37, "cells": 7, "the size of ¹¹⁵In's C_Q at a metal with a share of the trapped electrons at charge 0, in MHz": {"values": 36, "how_many_of_those_are_of_a_form_that": {"relaxes to another structure in HSE06": 2, "is shallow in r²SCAN, and may ionise in a larger cell": 10, "leaves a lasting rearrangement of the film": 6}, "mean": {"r²SCAN": 237, "LAK": 240, "HSE06": 252}, "standard_deviation": {"LAK": 84, "HSE06": 86}, "most": {"r²SCAN": 451, "LAK": 460, "HSE06": 479}, "mean_by_the_atom's_neighbours,_or_for_a_hydroxyl's_H_by_its_O's": {"3 O (5 values)": {"r²SCAN": 317, "LAK": 321, "HSE06": 335}, "4 O (24 values)": {"r²SCAN": 236, "LAK": 239, "HSE06": 250}, "5 O (7 values)": {"r²SCAN": 183, "LAK": 187, "HSE06": 196}}}, "the size of ¹¹⁵In's C_Q at the most changed metal within 4 Å at charge +2, in MHz": {"values": 22, "how_many_of_those_are_of_a_form_that": {"leaves a lasting rearrangement of the film": 12, "lies over another that a wider search found at its site": 3}, "mean": {"r²SCAN": 241, "LAK": 238, "HSE06": 256}, "standard_deviation": {"r²SCAN": 78, "LAK": 77}, "least": {"r²SCAN": 93, "LAK": 92, "HSE06": 99}, "most": {"r²SCAN": 386, "LAK": 382, "HSE06": 413}}, "the size of ¹⁷O's C_Q at the most changed O within 4 Å at charge +2, in MHz": {"values": 31, "how_many_of_those_are_of_a_form_that": {"leaves a lasting rearrangement of the film": 14, "lies over another that a wider search found at its site": 5}, "mean": {"r²SCAN": 3.68, "LAK": 3.44, "HSE06": 3.86}, "standard_deviation": {"r²SCAN": 1.51, "LAK": 1.39, "HSE06": 1.59}, "least": {"r²SCAN": 0.98, "LAK": 0.89, "HSE06": 1.06}, "most": {"r²SCAN": 6.35, "LAK": 5.9, "HSE06": 6.64}, "mean_by_the_atom's_neighbours,_or_for_a_hydroxyl's_H_by_its_O's": {"In2Ga (5 values)": {"r²SCAN": 5.17, "LAK": 4.81, "HSE06": 5.41}, "In2GaZn (4 values)": {"r²SCAN": 2.86, "LAK": 2.7, "HSE06": 2.99}, "In3 (5 values)": {"r²SCAN": 5.14, "LAK": 4.77, "HSE06": 5.41}, "In4 (6 values)": {"r²SCAN": 2.13, "LAK": 2.01, "HSE06": 2.22}, "InGaZn (4 values)": {"r²SCAN": 4.93, "LAK": 4.55, "HSE06": 5.19}}}, "the size of ¹⁷O's C_Q at the most changed O within 4 Å at charge 0, in MHz": {"values": 25, "how_many_of_those_are_of_a_form_that": {"relaxes to another structure in HSE06": 2, "is shallow in r²SCAN, and may ionise in a larger cell": 6, "leaves a lasting rearrangement of the film": 3, "lies over another that a wider search found at its site": 1}, "mean": {"r²SCAN": 3.58, "LAK": 3.34, "HSE06": 3.76}, "standard_deviation": {"r²SCAN": 1.44, "LAK": 1.32, "HSE06": 1.49}, "mean_by_the_atom's_neighbours,_or_for_a_hydroxyl's_H_by_its_O's": {"In2Ga (4 values)": {"r²SCAN": 4.46, "LAK": 4.12, "HSE06": 4.7}, "In2Zn (3 values)": {"r²SCAN": 5.19, "LAK": 4.8, "HSE06": 5.45}, "In3 (3 values)": {"r²SCAN": 4.87, "LAK": 4.47, "HSE06": 5.12}, "In3Zn (3 values)": {"r²SCAN": 2.98, "LAK": 2.77, "HSE06": 3.11}, "In4 (6 values)": {"r²SCAN": 2.34, "LAK": 2.2, "HSE06": 2.48}}}, "the size of ⁶⁷Zn's C_Q at the most changed metal within 4 Å at charge +2, in MHz": {"values": 7, "how_many_of_those_are_of_a_form_that": {"lies over another that a wider search found at its site": 2, "leaves a lasting rearrangement of the film": 2}, "mean": {"r²SCAN": 32.5, "LAK": 33.1, "HSE06": 33.2}, "standard_deviation": {"r²SCAN": 14.0, "LAK": 14.2, "HSE06": 14.0}, "least": {"r²SCAN": 17.2, "LAK": 17.6, "HSE06": 17.4}, "most": {"r²SCAN": 52.3, "LAK": 53.2, "HSE06": 53.5}}, "the size of ⁷¹Ga's C_Q at a metal with a share of the trapped electrons at charge 0, in MHz": {"values": 8, "how_many_of_those_are_of_a_form_that": {"relaxes to another structure in HSE06": 1, "lies over another that a wider search found at its site": 1}, "mean": {"r²SCAN": 16.3, "LAK": 16.8, "HSE06": 17.0}, "standard_deviation": {"r²SCAN": 4.3, "LAK": 4.3, "HSE06": 4.5}}}